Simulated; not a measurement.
{"formula": "Sm2CoMnO6", "space_group": "P2_1/c", "property": "infrared spectrum", "method": {"name": "r²SCAN+U (U = 2.3 eV on Co and 1.7 eV on Mn), from the harmonic vibrations at Γ and the Born charges, with those charges from Berry phases, and with the electronic permittivity in HSE06", "program": "our DFT code", "known_error": "In our tests of r²SCAN on 200 measured infrared and Raman lines of 41 crystals, half of the frequencies were within 1.6% and nine in ten within 7%, soft ones worst, but no intensity was compared with a measurement; none of those tests used our PAW files with 4f in the core or was on a magnet."}, "notes": ["By symmetry, the optical modes are 12Ag + 12Bg, seen in Raman spectra alone; and 17Au + 16Bu, seen in infrared spectra alone.", "Only a few kinds of bond are examined in naming a mode's motion, so it may also stretch others.", "The lines are at their harmonic, transverse frequencies. Stability away from Γ wasn't calculated. Intensities are areas, averaged over directions and for a mole of the formula as it's written. A relative one has the largest as 100, and is null where symmetry forbids the line. Brackets give the direction of the field that is absorbed. Only the main shares of the kinetic energy are given.", "The remaining notes are on the crystal's structure and ground state.", "Sm is calculated as trivalent, with its 4f electrons held in the core, so their moment and levels are left out. Its PAW file is pslibrary's, regenerated with an added f projector that was set by agreement with VASP.", "Sm's empty 4f level may really lie below the conduction band, and narrow the gap.", "In our tests on oxides, the gap in r²SCAN with a U missed measured ones by 0.5 eV on average, and was about as often too wide as too narrow.", "r²SCAN+U can choose the wrong magnetic order, or give one to a crystal that really has none."], "caution": "Some of these results are doubtful; see the notes after them.", "structure": {"cell": {"a": 5.343, "b": 5.582, "c": 9.304, "beta": 124.99}, "sites": [["Sm", "4e", 0.2339, 0.0622, 0.7495], ["Co", "2a", 0, 0, 0], ["Mn", "2d", 0.5, 0, 0.5], ["O", "4e", 0.1655, 0.1932, 0.4539], ["O", "4e", 0.2601, 0.7146, 0.4497], ["O", "4e", 0.3516, 0.0264, 0.2591]], "relaxed_in": "r²SCAN+U (U = 2.3 eV on Co and 1.7 eV on Mn)", "starting_structure": "a calculated one from the Materials Project"}, "values": {"infrared_active_lines": 33, "strongest_line_cm-1": 445, "its_intensity_km_per_mol": 1216, "total_intensity_km_per_mol": 8917, "highest_polar_longitudinal_frequency_cm-1": 678, "lines": [{"frequency_cm-1": 91, "symmetry": "Au (∥ b)", "relative_intensity": 0, "raman_active": false, "kinetic_energy": "Sm 88%"}, {"frequency_cm-1": 106, "symmetry": "Bg", "relative_intensity": null, "raman_active": true, "kinetic_energy": "Sm 96%"}, {"frequency_cm-1": 107, "symmetry": "Ag", "relative_intensity": null, "raman_active": true, "kinetic_energy": "Sm 94%"}, {"frequency_cm-1": 122, "symmetry": "Au (∥ b)", "relative_intensity": 0, "raman_active": false, "kinetic_energy": "Sm 84%"}, {"frequency_cm-1": 132, "symmetry": "Bu (⊥ b)", "relative_intensity": 0, "raman_active": false, "kinetic_energy": "Sm 82%"}, {"frequency_cm-1": 140, "symmetry": "Ag", "relative_intensity": null, "raman_active": true, "kinetic_energy": "Sm 96%"}, {"frequency_cm-1": 143, "symmetry": "Ag", "relative_intensity": null, "raman_active": true, "kinetic_energy": "Sm 94%"}, {"frequency_cm-1": 160, "symmetry": "Bg", "relative_intensity": null, "raman_active": true, "kinetic_energy": "Sm 93%"}, {"frequency_cm-1": 163, "symmetry": "Bg", "relative_intensity": null, "raman_active": true, "kinetic_energy": "Sm 93%"}, {"frequency_cm-1": 174, "symmetry": "Bu (⊥ b)", "relative_intensity": 7, "raman_active": false, "kinetic_energy": "Co 50%, Sm 22%, Mn 17%"}, {"frequency_cm-1": 175, "symmetry": "Au (∥ b)", "relative_intensity": 0, "raman_active": false, "kinetic_energy": "Co 51%, O 23%, Mn 17%"}, {"frequency_cm-1": 176, "symmetry": "Bu (⊥ b)", "relative_intensity": 29, "raman_active": false, "kinetic_energy": "Sm 35%, Co 26%, O 24%"}, {"frequency_cm-1": 183, "symmetry": "Bu (⊥ b)", "relative_intensity": 20, "raman_active": false, "kinetic_energy": "O 33%, Co 30%, Sm 21%"}, {"frequency_cm-1": 192, "symmetry": "Au (∥ b)", "relative_intensity": 6, "raman_active": false, "kinetic_energy": "Co 51%, Sm 27%"}, {"frequency_cm-1": 210, "symmetry": "Au (∥ b)", "relative_intensity": 11, "raman_active": false, "kinetic_energy": "Co 57%, Mn 17%"}, {"frequency_cm-1": 237, "symmetry": "Bg", "relative_intensity": null, "raman_active": true, "kinetic_energy": "O 95%"}, {"frequency_cm-1": 249, "symmetry": "Ag", "relative_intensity": null, "raman_active": true, "kinetic_energy": "O 90%"}, {"frequency_cm-1": 264, "symmetry": "Au (∥ b)", "relative_intensity": 35, "raman_active": false, "kinetic_energy": "O 46%, Mn 32%, Co 21%"}, {"frequency_cm-1": 269, "symmetry": "Bu (⊥ b)", "relative_intensity": 47, "raman_active": false, "kinetic_energy": "Co 57%, O 33%"}, {"frequency_cm-1": 272, "symmetry": "Au (∥ b)", "relative_intensity": 2, "raman_active": false, "kinetic_energy": "O 43%, Co 37%"}, {"frequency_cm-1": 274, "symmetry": "Bu (⊥ b)", "relative_intensity": 10, "raman_active": false, "kinetic_energy": "Mn 31%, Co 30%, O 29%"}, {"frequency_cm-1": 277, "symmetry": "Bg", "relative_intensity": null, "raman_active": true, "kinetic_energy": "O 98%"}, {"frequency_cm-1": 285, "symmetry": "Au (∥ b)", "relative_intensity": 30, "raman_active": false, "kinetic_energy": "Co 44%, O 29%, Mn 24%"}, {"frequency_cm-1": 285, "symmetry": "Bu (⊥ b)", "relative_intensity": 40, "raman_active": false, "kinetic_energy": "Co 58%, O 34%"}, {"frequency_cm-1": 289, "symmetry": "Ag", "relative_intensity": null, "raman_active": true, "kinetic_energy": "O 98%"}, {"frequency_cm-1": 317, "symmetry": "Au (∥ b)", "relative_intensity": 2, "raman_active": false, "kinetic_energy": "O 80%, Mn 15%"}, {"frequency_cm-1": 320, "symmetry": "Bg", "relative_intensity": null, "raman_active": true, "kinetic_energy": "O 94%"}, {"frequency_cm-1": 335, "symmetry": "Ag", "relative_intensity": null, "raman_active": true, "kinetic_energy": "O 99%"}, {"frequency_cm-1": 348, "symmetry": "Bu (⊥ b)", "relative_intensity": 0, "raman_active": false, "kinetic_energy": "O 84%"}, {"frequency_cm-1": 350, "symmetry": "Au (∥ b)", "relative_intensity": 0, "raman_active": false, "kinetic_energy": "O 81%"}, {"frequency_cm-1": 364, "symmetry": "Bu (⊥ b)", "relative_intensity": 5, "raman_active": false, "kinetic_energy": "O 83%"}, {"frequency_cm-1": 388, "symmetry": "Ag", "relative_intensity": null, "raman_active": true, "kinetic_energy": "O 98%"}, {"frequency_cm-1": 393, "symmetry": "Au (∥ b)", "relative_intensity": 4, "raman_active": false, "kinetic_energy": "O 79%, Mn 16%"}, {"frequency_cm-1": 405, "symmetry": "Bu (⊥ b)", "relative_intensity": 8, "raman_active": false, "kinetic_energy": "O 51%, Mn 41%"}, {"frequency_cm-1": 407, "symmetry": "Bg", "relative_intensity": null, "raman_active": true, "kinetic_energy": "O 98%"}, {"frequency_cm-1": 416, "symmetry": "Au (∥ b)", "relative_intensity": 65, "raman_active": false, "kinetic_energy": "Mn 50%, O 49%"}, {"frequency_cm-1": 428, "symmetry": "Bu (⊥ b)", "relative_intensity": 82, "raman_active": false, "kinetic_energy": "O 58%, Mn 41%"}, {"frequency_cm-1": 441, "symmetry": "Ag", "relative_intensity": null, "raman_active": true, "kinetic_energy": "O 100%"}, {"frequency_cm-1": 445, "symmetry": "Bu (⊥ b)", "relative_intensity": 100, "raman_active": false, "kinetic_energy": "O 61%, Mn 36%"}, {"frequency_cm-1": 463, "symmetry": "Bg", "relative_intensity": null, "raman_active": true, "kinetic_energy": "O 99%"}, {"frequency_cm-1": 466, "symmetry": "Au (∥ b)", "relative_intensity": 32, "raman_active": false, "kinetic_energy": "O 76%, Mn 21%"}, {"frequency_cm-1": 466, "symmetry": "Ag", "relative_intensity": null, "raman_active": true, "kinetic_energy": "O 100%"}, {"frequency_cm-1": 482, "symmetry": "Bg", "relative_intensity": null, "raman_active": true, "kinetic_energy": "O 100%"}, {"frequency_cm-1": 490, "symmetry": "Bu (⊥ b)", "relative_intensity": 5, "raman_active": false, "kinetic_energy": "O 93%"}, {"frequency_cm-1": 490, "symmetry": "Ag", "relative_intensity": null, "raman_active": true, "kinetic_energy": "O 100%", "motion": "stretches Mn–O"}, {"frequency_cm-1": 495, "symmetry": "Ag", "relative_intensity": null, "raman_active": true, "kinetic_energy": "O 100%", "motion": "stretches Mn–O"}, {"frequency_cm-1": 497, "symmetry": "Au (∥ b)", "relative_intensity": 10, "raman_active": false, "kinetic_energy": "O 90%"}, {"frequency_cm-1": 523, "symmetry": "Bu (⊥ b)", "relative_intensity": 0, "raman_active": false, "kinetic_energy": "O 87%", "motion": "stretches Mn–O"}, {"frequency_cm-1": 526, "symmetry": "Bg", "relative_intensity": null, "raman_active": true, "kinetic_energy": "O 100%"}, {"frequency_cm-1": 534, "symmetry": "Au (∥ b)", "relative_intensity": 48, "raman_active": false, "kinetic_energy": "O 91%", "motion": "stretches Mn–O"}, {"frequency_cm-1": 546, "symmetry": "Au (∥ b)", "relative_intensity": 9, "raman_active": false, "kinetic_energy": "O 86%", "motion": "stretches Mn–O"}, {"frequency_cm-1": 555, "symmetry": "Bu (⊥ b)", "relative_intensity": 47, "raman_active": false, "kinetic_energy": "O 91%", "motion": "stretches Mn–O"}, {"frequency_cm-1": 565, "symmetry": "Bu (⊥ b)", "relative_intensity": 76, "raman_active": false, "kinetic_energy": "O 86%", "motion": "stretches Mn–O"}, {"frequency_cm-1": 583, "symmetry": "Au (∥ b)", "relative_intensity": 1, "raman_active": false, "kinetic_energy": "O 73%, Mn 27%", "motion": "stretches Mn–O"}, {"frequency_cm-1": 587, "symmetry": "Bg", "relative_intensity": null, "raman_active": true, "kinetic_energy": "O 99%", "motion": "stretches Mn–O"}, {"frequency_cm-1": 615, "symmetry": "Bg", "relative_intensity": null, "raman_active": true, "kinetic_energy": "O 99%", "motion": "stretches Mn–O"}, {"frequency_cm-1": 625, "symmetry": "Ag", "relative_intensity": null, "raman_active": true, "kinetic_energy": "O 100%", "motion": "stretches Mn–O"}]}, "ground_state": {"method": "r²SCAN+U", "program": "our DFT code", "energy_above_hull_meV_per_atom": 0, "magnetic_order_without_4f_moments": "ferromagnetic"}, "notes_on_the_results": {"notes": ["The field's k-mesh was a little too coarse. So HSE06's response is corrected by half of the change that PBEsol+U shows from that mesh to a converged one, since HSE06's electronic permittivity changed by about that share in our tests. Uncorrected, the mean electronic permittivity is 5.56. In our tests HSE06's electronic permittivity was 5% below the measured one in MnO, and 7 to 25% below PBEsol+U's in four oxides.", "The second strongest line, at 428 cm⁻¹, is 82% as strong as the strongest, so a small error could make them change places.", "The Born charges, as means over directions and each element's atoms, are 4.06 for Sm, 2.51 for Co, 3.98 for Mn and −2.43 for O. A line's dipole needn't follow from the mean Born charges, since their principal values run from −3.62 to −1.61 for O."]}, "run_times": {"this_property": ["Our DFT code, r²SCAN+U finite-difference Γ-point phonons with their ground state (20 atoms, 72 k-points, spin-polarised): 29 min on 16 vCPUs (AMD EPYC).", "Our DFT code, r²SCAN+U single point with Berry-phase polarisation, 31 runs (20 atoms, 144 k-points, spin-polarised): 30 to 72 s each on 16 vCPUs (AMD EPYC), summing to 28 min.", "Our DFT code, HSE06 single point (20 atoms, 24 k-points, spin-polarised): 4.3 min on 16 vCPUs (AMD EPYC).", "Our DFT code, HSE06 DFPT permittivity and Born charges with their ground state (20 atoms, 24 k-points, spin-polarised): 28 min on 32 vCPUs (AMD EPYC).", "Our DFT code, PBEsol+U single point, 4 runs (20 atoms, spin-polarised): from 11 s (24 k-points, light settings) to 75 s (36 k-points) on 4 vCPUs, summing to 2.4 min.", "Our DFT code, PBEsol+U single point (20 atoms, 180 k-points, spin-polarised): 27 s on 16 vCPUs (AMD EPYC).", "Our DFT code, PBEsol+U search for the lowest filling of the orbitals, 2 runs (20 atoms, 12 k-points, spin-polarised, light settings): 10 s to 2.9 min each on 4 vCPUs.", "Our DFT code, PBEsol+U single point with band energies, 3 runs (20 atoms, 180 k-points, spin-polarised): from 29 s (bands at 15 k-points) to 35 s (bands at 98 k-points) on 16 vCPUs (AMD EPYC), summing to 98 s.", "Our DFT code, PBEsol+U DFPT permittivity and Born charges with their ground state (20 atoms, 24 k-points, spin-polarised): 96 s on 16 vCPUs (AMD EPYC).", "Our DFT code, PBEsol+U DFPT permittivity and Born charges with their ground state (20 atoms, 72 k-points, 800-point k-mesh for the field's response in a reduced basis, spin-polarised): 9.2 min on 32 vCPUs (AMD EPYC).", "Together these used 37 vCPU-hours."]}}